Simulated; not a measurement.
{"material": "Li(110) on W-ended W₂B(001) (CuAl₂ structure)", "family": "metal films on borides", "design": {"metal": "Li(110)", "substrate": "W2B(001):W"}, "interface": "Li(110) on W-ended W₂B(001) (CuAl₂ structure)", "metal_structure": "bcc", "model": "A clean film on a clean face, at 0 K. It is strained to a common cell with at least six of its atoms to a layer, and never to a smaller one or a multiple of that, even where the two lattices match, so it usually meets the face at many different sites. The work of adhesion is the work to part them, or twice the metal's surface energy if that is less. The contact angle follows from it by the Young–Dupré equation.", "method": "r²SCAN+rVV10 with PAW at 450 eV, in the DFT code. The learned potential PET-MAD searched for the face's reconstruction and the film's placing, and DFT relaxed the lowest that it found, with the ceramic's lower half held and the film's outer layers rigid. There is no dipole correction. Each material's crystal and surface energy, and an insulator's band edges, were calculated once beforehand, and aren't among this design's timed runs.", "check_against_measurements": {"summary": "The work of adhesion was compared with published wetting, mostly read at second hand (Samsonov 1973, Passerone 2006 and 2007, and others). Nearly all is of liquid drops, whose works were divided by 0.78, the median ratio of the liquids' measured tensions to the calculated surface energies. On 18 pairs, changes were 1.21 J/m² off, against 1.36 for predicting none. All 18 were calculated to wet fully, though 13 were measured at over 90°, perhaps on oxidised faces. Each value is then twice the metal's surface energy, whatever the substrate. With one disputed pair, Cu on TiB₂, the method is no better than predicting no change. The height is unchecked. Those pairs are all on TiB₂, ZrB₂ and HfB₂, so the other borides are unchecked, as are films of Sb, Bi and compounds.", "properties": {"work of adhesion": {"bar": "missed, with an error in a change of 1.21 J/m² where at most 0.45 was allowed, and 55% of signs right where 80% were needed", "least_change_taken_as_resolved": "1.3 J/m²"}}}, "warnings": ["This face's ending names its highest atoms, or an ionic crystal's highest cation, which needn't make up its whole outer plane."], "caution": "Some of these results are doubtful; see the notes after them.", "work_of_adhesion_J_per_m2": 1.1, "work_to_part_J_per_m2": 2.32, "work_to_part_before_sides_relax_J_per_m2": 2.5, "work_to_part_by_PET_MAD_J_per_m2": 2.28, "given_back_as_sides_relax_J_per_m2": {"film": 0.16, "ceramic": 0.03}, "contact_angle_degrees": 0, "metal_surface_energy_J_per_m2": 0.55, "ceramic_surface_energy_mean_of_both_faces_J_per_m2": 3.58, "first_layer_above_highest_ceramic_atom_angstrom": 2.34, "first_layer_to_nearest_ceramic_atom": {"Li–W": {"least_angstrom": 2.75, "mean_angstrom": 2.85, "film_atoms": 11, "film_atoms_near_the_least": 11, "near_means_within_angstrom": 0.35}, "Li–B": {"least_angstrom": 2.82, "mean_angstrom": 3.81, "film_atoms": 11, "film_atoms_near_the_least": 3, "near_means_within_angstrom": 0.35}}, "in_the_top_angstrom_of_a_cell_of_the_bare_face": "4 W and 1 B", "area_angstrom2": 92.4, "film_principal_strains": [0.022, -0.0365], "angle_as_laid_between_film_shortest_in_plane_bond_and_face_shortest_repeat_degrees": 9.5, "k_mesh": [5, 2, 1], "crystals": ["W₂B is indexed in I4/mcm, with a = 5.551 Å, c = 4.748 Å, as DFT relaxed it. It started from the Crystallography Open Database's entry 1511333, which PET-MAD relaxed first."], "structure_relaxed_by_PET_MAD": {"cell_angstrom": [[5.551, 0.0, 0.0], [0.0, 16.652, 0.0], [0.0, 0.0, 28.706]], "elements": ["W", "W", "W", "W", "W", "W", "W", "W", "W", "W", "W", "W", "B", "B", "B", "B", "B", "B", "W", "W", "W", "W", "W", "W", "W", "W", "W", "W", "W", "W", "B", "B", "B", "B", "B", "B", "W", "W", "W", "W", "W", "W", "W", "W", "W", "W", "W", "W", "B", "B", "B", "B", "B", "B", "W", "W", "W", "W", "W", "W", "W", "W", "W", "W", "W", "W", "B", "B", "B", "B", "B", "B", "Li", "Li", "Li", "Li", "Li", "Li", "Li", "Li", "Li", "Li", "Li", "Li", "Li", "Li", "Li", "Li", "Li", "Li", "Li", "Li", "Li", "Li", "Li", "Li", "Li", "Li", "Li", "Li", "Li", "Li", "Li", "Li", "Li", "Li", "Li", "Li", "Li", "Li", "Li", "Li", "Li", "Li", "Li", "Li"], "positions_angstrom": [[4.494, 14.732, 13.306], [4.491, 3.659, 13.304], [4.462, 9.184, 13.346], [1.081, 13.004, 13.332], [1.071, 1.881, 13.317], [1.059, 7.467, 13.31], [1.934, 15.614, 13.334], [1.876, 4.463, 13.311], [1.883, 10.034, 13.334], [3.655, 12.172, 13.338], [3.674, 1.087, 13.313], [3.611, 6.576, 13.319], [2.773, 13.881, 11.957], [2.774, 2.776, 11.967], [2.773, 8.321, 11.96], [0.008, 16.639, 12.476], [-0.008, 5.559, 12.47], [-0.006, 11.097, 12.488], [1.79, 12.01, 10.993], [1.791, 0.907, 10.985], [1.789, 6.46, 10.981], [3.76, 15.746, 10.984], [3.76, 4.644, 10.981], [3.761, 10.194, 11.003], [4.642, 12.888, 10.994], [4.639, 1.791, 10.984], [4.637, 7.339, 10.989], [0.909, 14.864, 10.99], [0.908, 3.76, 10.982], [0.902, 9.316, 10.995], [0.002, 0.0, 9.719], [-0.0, 5.55, 9.715], [0.0, 11.101, 9.717], [2.776, 13.874, 9.924], [2.775, 2.773, 9.918], [2.773, 8.328, 9.925], [4.608, 14.82, 8.586], [4.608, 3.718, 8.586], [4.608, 9.269, 8.586], [0.943, 12.934, 8.586], [0.943, 1.833, 8.586], [0.943, 7.384, 8.586], [1.833, 15.71, 8.586], [1.833, 4.608, 8.586], [1.833, 10.159, 8.586], [3.718, 12.044, 8.586], [3.718, 0.943, 8.586], [3.718, 6.494, 8.586], [2.775, 13.877, 7.439], [2.775, 2.775, 7.439], [2.775, 8.326, 7.439], [0.0, 0.0, 7.448], [0.0, 5.551, 7.448], [0.0, 11.102, 7.448], [1.818, 12.063, 6.24], [1.818, 0.961, 6.24], [1.818, 6.512, 6.24], [3.733, 15.691, 6.24], [3.733, 4.589, 6.24], [3.733, 10.14, 6.24], [4.59, 12.92, 6.24], [4.59, 1.819, 6.24], [4.59, 7.369, 6.24], [0.961, 14.834, 6.24], [0.961, 3.732, 6.24], [0.961, 9.283, 6.24], [0.0, 16.652, 5.51], [0.0, 5.55, 5.51], [0.0, 11.101, 5.51], [2.776, 13.877, 5.5], [2.776, 2.775, 5.5], [2.776, 8.326, 5.5], [8.219, 14.125, 15.634], [5.562, 11.128, 15.305], [8.375, 10.992, 15.746], [8.078, 17.513, 15.758], [5.395, 13.706, 15.739], [5.527, 19.388, 15.702], [5.437, 16.507, 15.372], [5.618, 22.33, 15.389], [8.527, 21.02, 15.762], [5.786, 25.202, 15.735], [8.49, 24.574, 15.658], [9.441, 13.144, 18.303], [6.81, 11.931, 18.201], [4.441, 10.176, 18.223], [9.085, 16.165, 18.196], [6.454, 14.938, 18.257], [8.441, 19.323, 18.294], [5.898, 17.876, 18.296], [7.795, 22.549, 18.189], [5.369, 20.907, 18.306], [7.371, 25.588, 18.322], [4.856, 23.854, 18.279], [7.72, 13.737, 20.749], [5.197, 12.223, 20.749], [8.225, 10.709, 20.749], [7.216, 16.765, 20.749], [4.692, 15.251, 20.749], [6.711, 19.792, 20.749], [4.188, 18.278, 20.749], [6.206, 22.82, 20.749], [9.234, 21.306, 20.749], [5.702, 25.848, 20.749], [8.73, 24.334, 20.749], [9.234, 12.98, 23.206], [6.711, 11.466, 23.206], [4.188, 9.952, 23.206], [8.73, 16.008, 23.206], [6.206, 14.494, 23.206], [8.225, 19.035, 23.206], [5.702, 17.522, 23.206], [7.72, 22.063, 23.206], [5.197, 20.549, 23.206], [7.216, 25.091, 23.206], [4.693, 23.577, 23.206]]}, "structure_relaxed_by_DFT": {"cell_angstrom": [[5.551, 0.0, 0.0], [0.0, 16.652, 0.0], [0.0, 0.0, 28.706]], "elements": ["W", "W", "W", "W", "W", "W", "W", "W", "W", "W", "W", "W", "B", "B", "B", "B", "B", "B", "W", "W", "W", "W", "W", "W", "W", "W", "W", "W", "W", "W", "B", "B", "B", "B", "B", "B", "W", "W", "W", "W", "W", "W", "W", "W", "W", "W", "W", "W", "B", "B", "B", "B", "B", "B", "W", "W", "W", "W", "W", "W", "W", "W", "W", "W", "W", "W", "B", "B", "B", "B", "B", "B", "Li", "Li", "Li", "Li", "Li", "Li", "Li", "Li", "Li", "Li", "Li", "Li", "Li", "Li", "Li", "Li", "Li", "Li", "Li", "Li", "Li", "Li", "Li", "Li", "Li", "Li", "Li", "Li", "Li", "Li", "Li", "Li", "Li", "Li", "Li", "Li", "Li", "Li", "Li", "Li", "Li", "Li", "Li", "Li"], "positions_angstrom": [[4.495, 14.744, 13.287], [4.509, 3.682, 13.283], [4.487, 9.191, 13.305], [1.061, 13.01, 13.298], [1.056, 1.863, 13.288], [1.056, 7.456, 13.286], [1.932, 15.651, 13.301], [1.863, 4.484, 13.268], [1.894, 10.04, 13.307], [3.655, 12.159, 13.309], [3.694, 1.072, 13.275], [3.613, 6.546, 13.298], [2.77, 13.886, 11.965], [2.778, 2.777, 11.98], [2.782, 8.314, 11.967], [0.015, 16.64, 12.388], [-0.014, 5.563, 12.389], [-0.002, 11.1, 12.448], [1.789, 12.022, 10.979], [1.797, 0.922, 10.961], [1.788, 6.468, 10.968], [3.764, 15.734, 10.97], [3.758, 4.63, 10.959], [3.763, 10.179, 10.98], [4.634, 12.891, 10.978], [4.63, 1.792, 10.964], [4.633, 7.339, 10.974], [0.919, 14.863, 10.974], [0.926, 3.758, 10.962], [0.918, 9.31, 10.979], [0.002, -0.0, 9.723], [-0.0, 5.551, 9.722], [-0.0, 11.101, 9.731], [2.776, 13.876, 9.876], [2.777, 2.776, 9.854], [2.776, 8.327, 9.875], [4.608, 14.82, 8.586], [4.608, 3.718, 8.586], [4.608, 9.269, 8.586], [0.943, 12.934, 8.586], [0.943, 1.833, 8.586], [0.943, 7.384, 8.586], [1.833, 15.71, 8.586], [1.833, 4.608, 8.586], [1.833, 10.159, 8.586], [3.718, 12.044, 8.586], [3.718, 0.943, 8.586], [3.718, 6.494, 8.586], [2.775, 13.877, 7.439], [2.775, 2.775, 7.439], [2.775, 8.326, 7.439], [0.0, 0.0, 7.448], [0.0, 5.551, 7.448], [0.0, 11.102, 7.448], [1.818, 12.063, 6.24], [1.818, 0.961, 6.24], [1.818, 6.512, 6.24], [3.733, 15.691, 6.24], [3.733, 4.589, 6.24], [3.733, 10.14, 6.24], [4.59, 12.92, 6.24], [4.59, 1.819, 6.24], [4.59, 7.369, 6.24], [0.961, 14.834, 6.24], [0.961, 3.732, 6.24], [0.961, 9.283, 6.24], [0.0, 16.652, 5.51], [0.0, 5.55, 5.51], [0.0, 11.101, 5.51], [2.776, 13.877, 5.5], [2.776, 2.775, 5.5], [2.776, 8.326, 5.5], [8.174, 14.149, 15.702], [5.566, 11.113, 15.272], [8.359, 11.04, 15.784], [8.094, 17.522, 15.774], [5.353, 13.695, 15.762], [5.559, 19.403, 15.725], [5.442, 16.515, 15.411], [5.649, 22.324, 15.421], [8.552, 21.119, 15.774], [5.771, 25.183, 15.763], [8.497, 24.604, 15.716], [9.407, 13.149, 18.324], [6.782, 11.896, 18.182], [4.397, 10.161, 18.192], [8.971, 16.169, 18.234], [6.366, 14.891, 18.274], [8.392, 19.337, 18.272], [5.86, 17.834, 18.29], [7.801, 22.529, 18.232], [5.357, 20.876, 18.299], [7.336, 25.554, 18.336], [4.844, 23.828, 18.265], [7.741, 13.754, 20.744], [5.218, 12.24, 20.744], [8.246, 10.726, 20.744], [7.236, 16.782, 20.744], [4.713, 15.268, 20.744], [6.732, 19.809, 20.744], [4.208, 18.295, 20.744], [6.227, 22.837, 20.744], [9.255, 21.323, 20.744], [5.722, 25.865, 20.744], [8.75, 24.351, 20.744], [9.255, 12.997, 23.2], [6.732, 11.483, 23.2], [4.208, 9.969, 23.2], [8.75, 16.024, 23.2], [6.227, 14.511, 23.2], [8.246, 19.052, 23.2], [5.722, 17.538, 23.2], [7.741, 22.08, 23.2], [5.218, 20.566, 23.2], [7.236, 25.108, 23.2], [4.713, 23.594, 23.2]]}, "work_of_adhesion_is_capped": "The calculated work to part is larger than the metal's own work of cohesion, so the work of adhesion is the latter. The work to part is the interface's, and a margin of under about 0.1 J/m² doesn't settle which would break first.", "notes_on_the_results": {"warnings": ["The first layer's atoms have moved sideways against one another by 1.0 Å in rms, so that layer has turned or rearranged under the rest of the film, and the results are for that structure. In PET-MAD this placing takes 2.28 J/m² to part, against a median of 2.26 for all 16."]}, "run_times": ["search of a film's placings with PET-MAD (116 atoms): 117 s on 16 vCPUs (AMD EPYC).", "r²SCAN+rVV10 relaxation of a slab, 5 runs (44 to 116 atoms): 18 to 273 s each on 16 vCPUs (AMD EPYC)."]}